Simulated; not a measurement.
{"formula": "CsHIBr", "space_group": "Pm", "property": "spin–orbit splittings at the band edges", "method": {"name": "r²SCAN with spin–orbit coupling", "program": "dft", "known_error": "In our tests on 11 semiconductors with no atom heavier than tellurium, r²SCAN's split-off energies were typically 5% under the measured ones (in Carrier and Wei, arXiv:cond-mat/0403409), while its gaps are usually too narrow, and its spin splittings have had only one test against measurement (Sakano et al., arXiv:1205.3005)."}, "notes": ["The bands, and so the gap, were made self-consistent with spin–orbit coupling, with no atom moved.", "Coordinates of k are in the reciprocal axes of the conventional cell.", "The remaining notes are on the crystal's structure and ground state.", "The gap of a halide in r²SCAN+rVV10 is typically 25 to 35% too narrow, by our tests.", "With spin–orbit coupling a gap in r²SCAN+rVV10 is usually too narrow, so it needn't be nearer the real one than the gap without."], "structure": {"cell": {"a": 5.638, "b": 4.89, "c": 6.038, "beta": 100.1}, "sites": [["Cs", "1a", 0, 0, 0], ["H", "1b", 0.3057, 0.5, 0.7524], ["I", "1b", 0.0186, 0.5, 0.4998], ["Br", "1b", 0.5005, 0.5, 0.984]], "relaxed_in": "r²SCAN+rVV10", "starting_structure": "a calculated one from the Alexandria database"}, "values": {"r²SCAN_gap_without_the_coupling_eV": 4.56, "r²SCAN_gap_with_the_coupling_eV": 4.38, "valence_top_at": "Γ", "conduction_bottom_at": "Γ", "valence_spin_splitting_meV": 0, "valence_spin_splitting_coefficient_α_eV_Å": "under 0.05", "conduction_spin_splitting_meV": 0, "conduction_spin_splitting_coefficient_α_eV_Å": 0.06}, "ground_state": {"method": "r²SCAN+rVV10", "program": "dft", "energy_above_hull_meV_per_atom": 53, "magnetic_order": "none"}, "notes_on_the_results": {"notes": ["Without the coupling, the valence edge at the zone-boundary point k = (0.5, 0.5, −0.5) has three levels within 564 meV. With it, the second pair of levels there lies 233 meV lower than the first, and the third 990 meV lower. The closest fit to one threefold level has a split-off energy of 752 meV. That doesn't count as a value, since levels so far apart may be unrelated, and fit by chance.", "Without the coupling, the conduction edge isn't a threefold level that lies clear of the other bands, so it gets no split-off energy.", "Spins at the valence edge: the band's two branches lie within 1 meV of each other. Near Γ they have no splitting that is linear in k, or one with a coefficient under 0.05 eV Å. The fit gives about 0.044, which is too small to be resolved here.", "Spins at the conduction edge: the band's two branches lie within 1 meV of each other. Near Γ they part by 2αk, with a linear coefficient α of 0.06 eV Å along [2 0 −3], under 0.05 along [0 1 0], and next to nothing at right angles to both. The spins circle round the point at right angles to k, in Rashba's pattern. Their component along any one axis makes up at most 65% of their squared length, with each direction of k weighted by its splitting squared. Rashba's pattern makes up 97% of the spins' squared length, with the same weights."]}, "run_times": {"this_property": ["r²SCAN single point, 2 runs (4 atoms): 10 s (54 k-points) and 22 s (240 k-points) on 4 vCPUs (Intel Xeon).", "r²SCAN single point with band energies, 2 runs (4 atoms, 54 k-points): 16 s (bands at 25 k-points) and 22 s (bands at 126 k-points) on 4 vCPUs (Intel Xeon).", "r²SCAN+SOC single point with band energies (4 atoms, 54 k-points, with a search for the band edges over many further k-points): 23 s on 16 vCPUs (Intel Xeon).", "Together these used 11 vCPU-minutes."]}}